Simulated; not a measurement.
{"formula": "CrRu3Al2", "space_group": "Cmmm", "property": "magnetic moments under pressure", "method": {"name": "r²SCAN, from cells of slightly less and more volume with the shape and atoms relaxed, at 0 K", "program": "dft", "known_error": "In our tests of r²SCAN on three strongly magnetic metals, the net moment's fall with pressure was within 12% of the measured one in two of them, but three times too small in YFe₂, and in 29 crystals whose d ln m/d ln V was 1 or more, another meta-GGA found no magnetic order in half, and typically differed by a factor of two in the rest."}, "notes": ["The remaining notes are on the crystal's structure and ground state.", "r²SCAN can give a metal moments that are too large, or that the real one lacks, and can choose the wrong order."], "caution": "The crystal's structure or ground state is in some doubt; see the notes after the results.", "values": {"log_moment_slope_with_log_volume": 4.55, "hydrostatic_bulk_modulus_GPa": 228}, "structure": {"cell": {"a": 4.182, "b": 12.552, "c": 5.993}, "sites": [["Cr", "4i", 0, 0.1669, 0], ["Ru", "4k", 0, 0, 0.248], ["Ru", "8n", 0, 0.332, 0.2468], ["Al", "2b", 0.5, 0, 0], ["Al", "2c", 0.5, 0, 0.5], ["Al", "4j", 0, 0.167, 0.5]], "relaxed_in": "r²SCAN", "starting_structure": "a guess, made by putting other elements into another crystal's structure, and relaxing or resizing it with learned potentials"}, "ground_state": {"method": "r²SCAN", "program": "dft", "energy_above_hull_meV_per_atom": 0, "magnetic_order": "ferromagnetic", "kind_of_order_is_decided_in_this_method": false}, "notes_on_the_results": {"notes": ["With 2% less and more volume (steps of 0.02 in ln V), and the shape and atoms relaxed, in the same magnetic order, the pressure changes by +4.79 and −4.31 GPa, which is a bulk modulus of 228 GPa. Each 1% of volume changes a by 0.33%, b by 0.34% and c by 0.34%.", "The integral of the spin density's size, which is 0.38 μB per atom, changes by −8.49% when squeezed and by +9.70% when stretched, so d ln m/d ln V is 4.55. The net moment changes by −0.026 and +0.028 μB per formula unit.", "The remaining notes are on the crystal's structure and ground state.", "The magnetic order is undecided, since the lowest states are too close to rank with confidence."]}, "run_times": {"this_property": ["r²SCAN relaxation in a fixed cell, 6 runs (12 atoms, 540 k-points, spin-polarised): from 22 s (2 steps) to 35 s (4 steps) on 16 vCPUs (AMD EPYC), summing to 2.8 min."]}}